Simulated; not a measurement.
{"formula": "Cs2RbCdH5", "space_group": "I4/mcm", "property": "lattice thermal conductivity", "of": {"temperature_K": 300}, "method": {"name": "the phonons' Boltzmann equation by relaxation times, with three-phonon and isotope scattering, and wave-like tunnelling between branches, on forces from r²SCAN", "program": "The DFT code and phono3py 4.13, with our own scripts for the force constants", "known_error": "In our tests near 300 K, some in PBEsol, crystals that were too anharmonic for this method or had imaginary modes came out at 0.3 to 4 times the measured value."}, "notes": ["Cs and Rb are ordered here on sites with like surroundings, over which a real sample may mix them at random. The conductivity is the ordered model's. Scattering by disorder is left out, so the disordered alloy's may be several times lower, above all where it mixes unlike masses.", "Hydrogen's zero-point motion is large, and its effect on the force constants is left out.", "The remaining notes are on the crystal's structure and ground state.", "The gap in r²SCAN is typically 20 to 30% too narrow, by our tests."], "caution": "Some of these results are doubtful; see the notes after them.", "structure": {"cell": {"a": 8.285, "c": 12.566}, "sites": [["Cs", "8h", 0.1792, 0.6792, 0], ["Rb", "4a", 0, 0, 0.25], ["Cd", "4b", 0, 0.5, 0.25], ["H", "4c", 0, 0, 0], ["H", "16l", 0.1263, 0.6263, 0.336]], "relaxed_in": "r²SCAN", "starting_structure": "a calculated one from the Alexandria database"}, "values": {"conductivity_W_per_m_K": null}, "ground_state": {"method": "r²SCAN", "program": "dft", "energy_above_hull_meV_per_atom": 15, "magnetic_order": "none"}, "notes_on_the_results": {"notes": ["The conductivity isn't settled, since the fitted force constants give imaginary phonons, among them one of 11i cm⁻¹ at Γ, with 44% of its kinetic energy on Cs, 33% on Rb and 22% on Cd, so the crystal may be unstable at 0 K in this method, though the error from the fit or the k-points can be as large in a soft mode.", "With the imaginary modes simply left out, phono3py gives 0.43 W/(m K) at 300 K, as a mean over directions, with principal values from 0.40 to 0.49. That is by relaxation times and tunnelling, and without four-phonon scattering. It may be far off, and counts as no value. In our test in DFT, five real crystals with modes of up to 110i cm⁻¹ came out at 0.3 to 1.9 times their measured conductivities.", "Its harmonic spectrum, by frozen waves, leaves it unsettled whether any mode is imaginary. The lowest came out at 11i cm⁻¹ at Γ."]}, "run_times": {"this_property": ["Drawing of randomly displaced supercells: 2 s on 4 vCPUs (AMD EPYC).", "r²SCAN single point, 70 runs: from 5 s (54 atoms, 4 k-points) to 57 s (90 atoms, 12 k-points) on 16 vCPUs (Intel Xeon), summing to 20 min.", "r²SCAN DFPT permittivity and Born charges with their ground state (18 atoms, 75 k-points, further k-points of its own for the field's response): 47 s on 16 vCPUs (Intel Xeon).", "phono3py, harmonic phonons, after a fit of force constants to given forces (18 atoms, 490 q-points): 23 s on 16 vCPUs (AMD EPYC).", "phono3py, phonon Boltzmann transport by relaxation times with three-phonon scattering, after a fit of force constants to given forces (18 atoms, 490 q-points): 89 s on 16 vCPUs (AMD EPYC).", "Together these used 6.0 vCPU-hours."]}}